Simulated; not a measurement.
{"formula": "Cu3SnF8", "space_group": "C222", "property": "magnetocrystalline anisotropy and orbital moments", "method": {"name": "r²SCAN with spin–orbit coupling, by second variation with a local stand-in for r²SCAN's exchange–correlation kernel in the spins' response", "program": "dft", "known_error": "On 20 ferromagnetic metals in our tests, given their measured structures and orders, it had the measured easy direction for 15 and the anisotropy constant within a factor of two for 10, but another order can reverse its sign."}, "notes": ["These values belong to the calculated collinear order, which may well not be the real one, and another order would have others.", "The finest k-mesh has 2,400 points, with 104 empty bands and a smearing of 0.1 eV.", "An element's sites are numbered as they come in the structure.", "The remaining notes are on the crystal's structure and ground state.", "r²SCAN+U can choose the wrong magnetic order, or give one to a crystal that really has none."], "caution": "Some of these results are doubtful; see the notes after them.", "values": {"anisotropy_constant_MJ_per_m3": null}, "structure": {"cell": {"a": 5.45, "b": 10.132, "c": 6.373}, "sites": [["Cu", "2a", 0, 0, 0], ["Cu", "4k", 0.25, 0.25, 0.7751], ["Sn", "2d", 0, 0, 0.5], ["F", "4g", 0, 0.1855, 0], ["F", "4h", 0, 0.1962, 0.5], ["F", "8l", 0.2561, 0.4882, 0.7288]], "relaxed_in": "r²SCAN+U (U = 3 eV on Cu)", "starting_structure": "a calculated one from the Alexandria database"}, "ground_state": {"method": "r²SCAN+U", "program": "dft", "energy_above_hull_meV_per_atom": 142, "magnetic_order": "ferromagnetic"}, "notes_on_the_results": {"notes": ["None of the figures below is given as a value, since it is an oxide or a halide that comes out as a metal, which is often false and then spoils the anisotropy.", "Spin–orbit coupling is added to the collinear state by second variation. In r²SCAN the spin moments within atomic spheres are Cu1 0.47, Cu2 0.20, F1 0.05 μB. This calculation leaves out the U, so its moments and gap differ from the ground state's. The net spin moment gives μ₀M = 0.07 T.", "The easiest direction comes out as c. Spins along a cost 0.167 meV per magnetic atom more, and along b, the hardest, 0.526. The barrier between the first two is K = 0.152 MJ/m³, to within about 0.125 from the k-points and their smearing.", "Orbital moments within atomic spheres, in second variation, with the spins along c and then along a, and positive where parallel to the atom's spin: Cu1 0.067 and 0.078; Cu2 0.027 and 0.036; F1 −0.003 and −0.003 μB.", "The remaining notes are on the crystal's structure and ground state.", "The lowest calculated mixture of competing phases rests on the fitted energy of Cu, with which that metal's compounds are usually off by 0.1 eV for each of its atoms, and seldom by over 0.3. Alloys and other metal-rich compounds of Cu are left out in r²SCAN+U, and one of them might lower the mixture.", "The ground state's Fermi level lies about 0.1 eV below a gap of about 0.7 eV, with 1 hole between them for every 12 atoms.", "The crystal comes out as a metal with its U, which suits insulators: a U favours moments, and an order of charges or orbitals that would open a gap can be missed."]}, "run_times": {"this_property": ["r²SCAN single point with force-theorem magnetic anisotropy, 4 runs (12 atoms, 300 k-points, spin-polarised): from 77 s to 4.1 min (2,400-point k-mesh for the non-self-consistent bands) on 16 vCPUs (AMD EPYC), summing to 10 min.", "pymatgen, Ewald sums of magnetic dipoles: 1 s on 4 vCPUs (AMD EPYC).", "Together these used 2.8 vCPU-hours."]}}